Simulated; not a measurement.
{"formula": "Sr2N", "space_group": "R-3m", "property": "optical response and colour of a metal", "method": {"name": "r²SCAN+rVV10", "program": "dft", "known_error": "In our tests on 21 metals, its reflectance near 633 nm missed the measured one by 4 percentage points in the median, but by 19 to 28 in copper, TiN and AuAl₂, and in an earlier test by 38 in VN."}, "notes": ["The spectrum is that of independent particles, without local fields or spin–orbit coupling. The free electrons' damping isn't calculated, but taken as 0.1 eV. The transitions between bands are smeared by 0.1 eV, and their lifetimes, which would smooth peaks and dips, are left out.", "A reflectance is a flat surface's at normal incidence, and the colour is that of its mirror reflection in daylight. They and ε are means over polarisations. The film is free-standing and has that mean ε, and the sunlight is AM1.5G. The sphere is far smaller than the wavelength, and a value for a range is a mean over photon energy.", "Local fields would change ε most for light polarised perpendicular to its layers.", "The lowest plasmon is taken as the first energy at which ε₁ rises through zero with an ε₂ under 2, or under 5 if that zero is sharp. The strongest peak of energy loss can lie far higher."], "structure": {"cell": {"a": 3.818, "c": 20.895}, "sites": [["Sr", "6c", 0, 0, 0.2681], ["N", "3a", 0, 0, 0]], "relaxed_in": "r²SCAN+rVV10", "starting_structure": "a calculated one from the Materials Project"}, "values": {"unscreened_plasma_energy_of_free_electrons_eV": 2.62, "least_unscreened_plasma_energy_over_polarisations_eV": 1.0, "polarisation_of_plasmon_and_onset": "across c", "lowest_plasmon_eV": 1.27, "interband_onset_eV": 1.54, "width_of_clear_window_above_plasmon_eV": 0.27, "reflectance_percent": {"450 nm": 27, "550 nm": 21, "633 nm": 21, "650 nm": 21}, "permittivity_at_633_nm": {"ε1": 5.8, "ε2": 3.7}, "interband_ε2": {"0.5 eV": 0.0, "0.75 eV": 0.0, "1 eV": 0.0, "1.25 eV": 0.0, "1.5 eV": 0.68, "2 eV": 3.7, "3 eV": 5.9, "5 eV": 2.5}, "colour_CIELAB": {"L*": 54, "a*": 2, "b*": -9, "C*": 9}, "sunlight_absorbed_by_an_opaque_piece_percent": 69, "daylight_through_a_10_nm_film_percent": 62, "width_of_hyperbolic_range_eV": 0.81, "absorption_of_a_small_sphere_in_water_um2_per_um3": {"400 to 700 nm": 13, "700 to 1350 nm": 14}, "mean_interband_ε2_from_800_to_2500_nm": 0.09}, "ground_state": {"method": "r²SCAN+rVV10", "program": "dft", "energy_above_hull_meV_per_atom": 0, "magnetic_order": "none"}, "notes_on_the_results": {"notes": ["The free electrons' plasma energy is 2.62 eV (3.1 across c and 1.0 along c). The plasmon is given for light polarised across c, where the crystal conducts best. With the transitions between bands, the lowest plasmon lies at 1.27 eV, where that polarisation's ε₁ rises through zero and ε₂, with the free electrons' part, is 0.48. By axis, the lowest plasmons are: 1.27 eV across c and 0.36 eV along c.", "Up to 8 eV, the mean ε₂ of the transitions between bands has local peaks of 6.3 at 2.8 eV, 4.6 at 4.0 eV and 2.7 at 7.2 eV. For light polarised across c, the ε₂ of the transitions between bands first reaches 1 at 1.54 eV. It stays under 1 from the plasmon up to 1.54 eV, which is a clear window of 0.27 eV.", "At 633 nm, by axis, ε is 3.3 + 2.7i across c and 11 + 5.7i along c. Depending on the polarisation, it reflects 15% across c and 32% along c, a contrast of 17 points.", "Between 0.5 and 5 eV, a small sphere of it in water absorbs with its most prominent peak at 1.04 eV, where its cross-section for each volume is 84 μm² per μm³ and ε is −3.4 + 0.86i for the polarisation that absorbs most. The sphere's plasmon needs ε₁ near −3.5 and a small ε₂.", "From 0.41 eV to 1.22 eV the crystal is hyperbolic: ε₁ is negative for one polarisation and positive for another, and in both larger in size than ε₂. The loss matters least at 0.77 eV, where ε is −11 + 2.1i across c and 5.7 + 0.21i along c. Its lower end is set by the positive ε₁, where ε is 1.1 + 1.5i along c. Its upper end is set by the negative ε₁, where ε is −0.50 + 0.52i across c."]}, "run_times": {"this_property": ["r²SCAN+rVV10 single point with independent-particle optics (3 atoms, 864 k-points, 35 empty bands): 2.3 min on 4 vCPUs (AMD EPYC)."]}}